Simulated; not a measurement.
{"formula": "Ag2BeGeS4", "space_group": "I-4", "property": "point defect", "of": {"defect": "Ge on Be's site"}, "method": {"name": "HSE06 supercell at one k-point, with the atoms held where r²SCAN left them after a search in PBEsol, and corrected for its size", "program": "VASP 6.6.1, with our DFT code for the band gap and the permittivities, and pydefect 0.10.1 for the correction", "known_error": "This sort of defect wasn't checked systematically, but donors' levels deeper than 0.1 eV were 0.3 eV from measured ones on average, and anion vacancies' 0.5 eV."}, "notes": ["Charges from +2 to −2 were calculated, in a supercell of 48 atoms whose images lie 10.2 Å apart. There, at one mean-value k-point, away from Γ, VASP relaxed 16 defect structures with PBEsol, and then, with r²SCAN, the best at each charge that the defect held. A relaxation stops, often at its first step in the second functional, once it is predicted to gain under 4 meV more in the first or 8 meV in the second, and that gain is counted. One that runs out of steps may have up to 50 meV left. The size correction (after Kumagai and Oba) uses a static permittivity of 8.9 to 9.1 by axis.", "Only the nearest neighbours are listed, so longer bonds may be left out.", "The remaining notes are on the crystal's structure and ground state.", "r²SCAN puts Cu's and Ag's filled d levels too high, so such a compound's gap is typically 0.6 to 1.1 eV too narrow, and can close."], "caution": "Some of these results are doubtful; see the notes after them.", "values": {"host_band_gap_eV": 2.66, "stable_charges": [2, 0, -2], "further_charges_may_be_stable": true, "transition_levels": [{"charges": "+2/0", "above_valence_band_eV": 1.32, "below_conduction_band_eV": 1.34}, {"charges": "0/-2", "above_valence_band_eV": 2.65, "below_conduction_band_eV": 0.01}]}, "structure": {"cell": {"a": 5.67, "c": 9.837}, "sites": [["Ag", "2a", 0, 0, 0], ["Ag", "2c", 0, 0.5, 0.25], ["Be", "2b", 0, 0, 0.5], ["Ge", "2d", 0, 0.5, 0.75], ["S", "8g", 0.194, 0.2426, 0.6193]], "relaxed_in": "r²SCAN", "starting_structure": "a calculated one, made by putting other elements into a structure from the Materials Project or the Crystallography Open Database and relaxing it with the learned potential PET-OMat"}, "ground_state": {"method": "r²SCAN", "program": "our DFT code", "energy_above_hull_meV_per_atom": 0, "magnetic_order": "none"}, "notes_on_the_results": {"notes": ["VASP then ran HSE06 on five of the defect's structures and on the perfect cell, with the atoms held. Those are the states that were stable in r²SCAN or might become so, and the hybrid hasn't tested any other charge. The valence-band top is the perfect cell's highest level, moved by r²SCAN's step from its k-point to the true top, and the gap of 2.7 eV is HSE06's by our DFT code.", "As the Fermi level rises through the gap, the defect's charge goes from +2 to 0, then −2. (+2/0) lies 1.32 eV above the valence-band top and 1.34 eV below the conduction-band bottom. It takes more than one electron at once (negative U), and there the charge +1 lies 0.10 eV higher. (0/−2) lies 2.65 eV above the valence-band top and 0.01 eV below the conduction-band bottom. It takes more than one electron at once, but there the charge −1 lies 0.08 eV higher, so near that a negative U isn't shown.", "Counting from the valence-band top, the study from r²SCAN's energies, in the same gap, has (+2/0) at 1.24 eV; (0/−2) at 2.58 eV.", "At a charge of +2, it has 4 S at 2.23 Å, where Be had 4 S at 2.12 Å. At a charge of 0, it has 3 S at 2.41 Å and 2 Ag at 2.79 to 2.87 Å, where Be had 4 S at 2.12 Å (of which 1 S is now 3.38 Å away), and lies 1.4 Å off the site. At a charge of −2, it has 3 S at 2.21 to 2.52 Å and 1 Ag at 2.69 Å, where Be had 4 S at 2.12 Å (of which 1 S is now 3.65 Å away), and lies 1.7 Å off the site, and one S atom has moved 0.7 Å away from the defect's site.", "That near the conduction-band bottom, and at so high a charge, (0/−2) may not lie in the gap at all, given the error of the correction for the cell's size.", "HSE06 often makes so wide a gap too narrow, by a few tenths of an eV or, in the widest, by over 2 eV, so levels may lie further from one edge or both than is given, and one just inside the true gap may be missed."]}, "run_times": {"this_property": ["Our DFT code, r²SCAN single point (8 atoms, 4×4×4 k-mesh): 5 s on 4 vCPUs (AMD EPYC).", "Our DFT code, HSE06 single point with band energies (8 atoms, 4×4×4 k-mesh, bands at 2 k-points): 28 s on 16 vCPUs (AMD EPYC).", "Our DFT code, r²SCAN single point with band energies (8 atoms, 5×5×5 k-mesh, bands at 4 k-points): 7 s on 4 vCPUs (AMD EPYC).", "Our DFT code, r²SCAN DFPT Γ-point phonons, permittivity and Born charges with their ground state (8 atoms, 5×5×5 k-mesh, further k-points of its own for the field's response): 27 s on 16 vCPUs (AMD EPYC).", "pydefect, finite-size charge corrections, 20 runs: 2 to 3 s each on 4 vCPUs, summing to 43 s.", "Its runs, timed or not, include those on the perfect crystal, and the semilocal search for the defect's structures."]}}